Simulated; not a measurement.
{"formula": "MgTi2Pt3", "space_group": "P4/mmm", "property": "relaxed structure and formation energy", "method": {"name": "r²SCAN", "program": "our DFT code", "known_error": "On alloys and other crystals with few anions or none in our tests, it missed measured formation enthalpies by 0.05 eV per atom and volumes by 1.5% on average. Its competing phases and elements may have used any of our builds. Put on one zero, their energies agreed within 0.13 meV per atom in nine of ten, but about one magnetic run in fifty ended in another state."}, "notes": ["The values with spin–orbit coupling rest on a further run, with no atom moved and the spins started along c. All the others leave it out. In our tests on six compounds, our DFT code and VASP differed by 0.01 eV per atom on average in the coupling's effect on the formation energy.", "The hull is built from a list of measured and predicted phases of these elements, in the same method. Most of those were relaxed by a learned potential and then loosely by DFT, which in a few left the potential's cell as it was.", "In our tests the cohesive energies of 22 transition metals missed by 0.4 eV per atom on average, and a compound carries its elements' errors in proportion.", "The states at the Fermi level are averaged over about 0.1 eV.", "A label such as Pt1 counts that element's sites, in the structure's order.", "The formation energy is relative to hcp Mg, ω-Ti (lower in r²SCAN than its usual form) and fcc Pt.", "Our list of phases has no other structure of this formula, so none was compared.", "r²SCAN can give a metal moments that are too large, or that the real one lacks, and can choose the wrong order."], "structure": {"cell": {"a": 2.86, "c": 11.32}, "sites": [["Mg", "1a", 0, 0, 0], ["Ti", "2g", 0, 0, 0.3305], ["Pt", "1d", 0.5, 0.5, 0.5], ["Pt", "2h", 0.5, 0.5, 0.1685]], "relaxed_in": "r²SCAN", "before_relaxation": {"source": "a calculated one from the Alexandria database", "space_group": "P4/mmm", "cell": {"a": 3.065, "c": 10.272}, "sites": [["Mg", "1a", 0, 0, 0], ["Ti", "2g", 0, 0, 0.3308], ["Pt", "1d", 0.5, 0.5, 0.5], ["Pt", "2h", 0.5, 0.5, 0.1773]]}}, "values": {"formation_energy_eV_per_atom": -0.972, "energy_above_hull_meV_per_atom": 10, "cohesive_energy_eV_per_atom": 5.66, "band_gap_eV": 0.0, "states_at_fermi_level_per_eV_per_atom": 0.44, "unenhanced_sommerfeld_coefficient_mJ_per_K2_per_mol_of_atoms": 1.04, "density_g_per_cm3": 12.65, "volume_Å3_per_atom": 15.43, "magnetic_order": "antiferromagnetic", "kind_of_order_is_decided_in_this_method": true, "net_moment_μB_per_formula_unit": 0.0, "formation_energy_with_spin_orbit_eV_per_atom": -0.955, "band_gap_with_spin_orbit_eV": 0.0, "states_at_fermi_level_with_spin_orbit_per_eV_per_atom": 0.45, "dimensions_of_bonding": 3, "is_polar": false, "nearest_neighbours_Å": {"Ti–Pt": 2.73, "Mg–Pt": 2.78}, "neighbours": {"Mg": "8 Pt at 2.78 Å and 4 Mg at 2.86 Å [cuboctahedron]", "Ti": "8 Pt (4 at 2.73 and 4 at 2.79 Å) and 4 Ti at 2.86 Å [cuboctahedron]", "Pt1": "8 Ti at 2.79 Å and 4 Pt at 2.86 Å [cuboctahedron]", "Pt2": "4 Ti at 2.73 Å, 4 Mg at 2.78 Å and 4 Pt at 2.86 Å [cuboctahedron]"}, "shortest_distances_of_other_pairs_Å": {"Mg–Ti": 3.74}, "lowest_mixture_of_other_formulas": [{"formula": "MgTiPt2", "space_group": "P4/mmm", "share_of_atoms": 0.667, "formation_energy_eV_per_atom": -0.97, "structure_is_from": "Alexandria"}, {"formula": "TiPt", "space_group": "P2_1/m", "share_of_atoms": 0.333, "formation_energy_eV_per_atom": -1.005, "structure_is_by_analogy": true}], "energy_above_that_mixture_meV_per_atom": 10}, "notes_on_the_results": {"notes": ["DFT reaches this structure both by itself and after a learned potential has taken the relaxation's first steps. No distortion of lower symmetry was looked for, except any that an order of spins or orbitals brings, so the crystal may be unstable against one."]}, "run_times": {"relaxation_and_ground_state": ["The learned potential PET-MAD, first guess at the structure, which DFT may not use (6 atoms): 10 s on 4 vCPUs (AMD EPYC).", "Our DFT code, r²SCAN single point, 22 runs: from 4 s (6 atoms, 324 k-points, light settings) to 42 s (12 atoms, 162 k-points, spin-polarised, light settings) on 4 vCPUs, summing to 5.4 min.", "Our DFT code, r²SCAN relaxation, 2 runs (6 atoms, spin-polarised): 11 s (864 k-points, 4 steps) and 13 s (392 k-points, 5 steps) on 16 vCPUs.", "Our DFT code, r²SCAN relaxation, 2 runs (6 atoms, spin-polarised): 11 s (144 k-points, 7 steps) and 11 s (196 k-points, 3 steps) on 4 vCPUs (AMD EPYC).", "Our DFT code, r²SCAN single point, 5 runs (12 atoms, spin-polarised, light settings): from 22 s (196 k-points) to 31 s (192 k-points) on 4 vCPUs (AMD EPYC), summing to 2.1 min.", "Our DFT code, r²SCAN single point with band energies (6 atoms, 864 k-points, bands at 207 k-points, spin-polarised): 21 s on 16 vCPUs (AMD EPYC).", "Our DFT code, r²SCAN single point with density of states (6 atoms, 200 k-points, 1,600-point k-mesh for the density of states, spin-polarised): 28 s on 4 vCPUs (Intel Xeon).", "Our DFT code, r²SCAN+SOC single point with density of states (6 atoms, 200 k-points, 1,600-point k-mesh for the density of states): 19 s on 16 vCPUs (AMD EPYC).", "Together these used 51 vCPU-minutes."]}}